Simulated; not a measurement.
{"material": "amorphous Zr₅₇Ti₃₁Nb₁₂ oxide", "family": "amorphous high-κ oxides", "design": {"base": "Zr", "second": "Ti", "second_percent": 31, "third": "Nb", "third_percent": 12, "fourth": null, "fourth_percent": 0, "nitrogen": 0}, "nominal_atomic_percent": {"Nb": 3.92, "O": 67.32, "Ti": 10.13, "Zr": 18.63}, "method": "One cell of this glass, which learned potentials quenched from the melt and DFT then relaxed. One cell's values scatter about the glass's. Springs kept the hot anions from pairing. So fast a quench leaves more disorder than a real glass has, and the composition may really crystallise or unmix. VASP then calculated the cells in r²SCAN+rVV10 at one k-point, without spin. A cell counts as relaxed if no force is over 0.15 eV/Å. A learned potential proposes how the ions follow a strain or a field, and directions in which it slides are pinned. That can leave one cell's modulus a fifth too high. The moduli are Voigt's averages, an upper bound. Neighbours are counted within 1.32 times the cation's usual distance to its three nearest anions, and their means are over the cations. The mean bond length averages each kind of bond's median. The formation energy is from the elements' crystals and molecules, whose runs had their own cutoff and k-meshes, with no correction. The electrons' responses are plain r²SCAN's. The spectrum is of independent electrons on a finer mesh, with the empty bands raised by HSE06's shift. Tauc's line is fitted where α is 30,000 to 200,000 per cm, and no gap is given where it ends well below the cells' lowest transitions. The index is at 633 nm, from ε∞ in a finite field, with that spectrum's dispersion.", "check_against_measurements": {"summary": "Against measurements on dense films and bulk glasses of oxides and oxynitrides, this method's mean error, and its root-mean-square error in a change, were: density 1% low and 5% (45 cases); Young's modulus 18% low and 21% (29 cases); index 1% high and 3% (34 cases); dielectric constant κ 3% low and 37% (76 cases); Tauc gap 13% low and 23% (31 cases, and 1 with no value). Over amorphous materials of all sorts, they were 1% high and 2% for 50 bond lengths, and 1% high and 13% for 53 coordination numbers. No formation energy or thermal conductivity was compared.", "properties": {"density": {"bar": "met", "least_change_taken_as_resolved": "12%"}, "Young's modulus": {"bar": "missed, with an error in a change of 21% (23% among films), against a bar of 11% and 64% for predicting no change", "least_change_taken_as_resolved": "26%"}, "refractive index": {"bar": "missed, with an error in a change of 4.1% among films, against a bar of 3.5% and 19% for predicting no change", "least_change_taken_as_resolved": "7%"}, "dielectric constant κ": {"bar": "missed, with an error in a change of 37% (45% among films), against a bar of 15% and 90% for predicting no change", "least_change_taken_as_resolved": "57%"}, "Tauc gap": {"bar": "missed, with an error in a change of 23%, against a bar of 9% and 39% for predicting no change", "least_change_taken_as_resolved": "26%"}, "mean bond length": {"bar": "missed, with an error in a change of 2.7% among films, against a bar of 2% and 22% for predicting no change", "least_change_taken_as_resolved": "4%"}, "mean coordination number": {"bar": "missed, with an error in a change of 13% (15% among films), against a bar of 10% and 69% for predicting no change", "least_change_taken_as_resolved": "17%"}}}, "known_limit": "In the comparison with measurements, five of nine films with much La or Zr had a calculated κ of 1.6 to 1.8 times the measured one, though two of LaLuO₃ had a third too little. So a rise in κ that comes from adding either may not be real.", "atoms_in_the_cell": {"Nb": 4, "O": 66, "Ti": 10, "Zr": 18}, "density_g_per_cm3": 4.866, "youngs_modulus_gpa": 129.128, "mean_coordination": 6.188, "mean_bond_length_angstrom": 2.059, "formation_energy_ev_per_atom": -3.434, "bulk_modulus_gpa": 111.586, "shear_modulus_gpa": 49.393, "failures": [], "structure_from_the_learned_potential": {"cubic_cell_side_angstrom": 10.67, "positions_angstrom": {"Nb": [[5.704, 1.219, 10.117], [7.13, 2.665, 3.791], [1.589, 0.111, 0.135], [0.14, 5.423, 3.357]], "O": [[9.718, 0.655, 5.837], [5.736, 7.373, 0.495], [8.433, 1.431, 3.086], [7.57, 5.432, 0.085], [7.016, 4.881, 8.373], [8.189, 8.424, 4.833], [2.93, 4.206, 8.924], [1.637, 1.923, 10.162], [0.487, 1.887, 7.753], [2.605, 8.421, 3.014], [10.36, 10.354, 10.215], [2.379, 9.054, 10.576], [1.529, 6.307, 7.925], [4.087, 7.08, 5.367], [4.466, 6.038, 2.815], [5.722, 9.651, 2.706], [4.994, 6.304, 8.929], [9.802, 5.057, 6.621], [6.02, 8.767, 9.108], [6.693, 0.614, 8.543], [5.677, 1.485, 3.431], [8.485, 2.999, 7.686], [6.864, 0.122, 5.565], [9.119, 2.368, 0.155], [6.611, 2.924, 10.024], [0.815, 9.244, 7.926], [5.034, 4.319, 7.111], [2.638, 0.215, 8.729], [0.743, 9.501, 1.66], [0.336, 3.847, 4.429], [1.516, 3.823, 6.529], [10.182, 4.46, 1.942], [10.432, 9.513, 4.197], [6.947, 4.134, 2.748], [3.64, 0.171, 3.957], [7.478, 7.267, 2.347], [1.91, 6.011, 2.413], [6.755, 7.553, 7.138], [4.427, 2.134, 8.972], [0.335, 1.273, 1.66], [4.899, 1.769, 1.081], [4.791, 4.61, 0.669], [4.895, 10.045, 0.312], [8.854, 9.21, 7.394], [4.615, 10.165, 6.769], [6.962, 5.499, 5.779], [0.416, 7.252, 10.432], [3.482, 8.167, 8.041], [8.95, 6.795, 8.425], [2.925, 6.702, 0.222], [8.557, 9.591, 2.359], [2.697, 0.362, 1.703], [2.028, 4.194, 0.703], [1.633, 6.121, 4.785], [10.55, 7.552, 6.149], [5.99, 2.739, 5.487], [1.828, 9.768, 5.703], [10.517, 4.36, 9.759], [8.3, 8.396, 10.384], [10.526, 7.268, 2.378], [8.332, 3.224, 5.181], [9.268, 6.159, 4.206], [3.08, 3.627, 3.343], [3.262, 2.032, 6.141], [1.294, 1.511, 4.33], [7.297, 0.346, 0.468]], "Ti": [[3.124, 6.909, 3.854], [3.321, 4.73, 1.869], [8.972, 7.847, 3.205], [7.023, 3.872, 6.606], [4.57, 0.336, 2.224], [0.829, 5.71, 6.44], [1.448, 7.802, 1.296], [2.127, 2.969, 4.799], [2.796, 9.669, 7.384], [0.033, 9.441, 6.272]], "Zr": [[2.38, 2.364, 8.114], [1.626, 10.312, 3.504], [7.096, 6.958, 9.335], [6.289, 5.723, 1.681], [1.584, 5.577, 9.767], [5.175, 6.296, 6.804], [0.33, 3.057, 0.703], [4.844, 0.944, 5.359], [9.206, 0.465, 1.077], [9.938, 8.473, 9.166], [8.544, 10.504, 4.445], [6.751, 9.087, 1.132], [10.103, 2.774, 6.368], [6.754, 9.747, 7.396], [5.021, 4.164, 9.246], [8.61, 6.887, 6.287], [8.472, 3.88, 9.561], [4.172, 8.179, 9.955]]}}, "structure_relaxed_by_dft": {"cubic_cell_side_angstrom": 10.659, "positions_angstrom": {"Nb": [[5.71, 1.186, 10.099], [7.112, 2.664, 3.786], [1.605, 0.089, 0.084], [0.181, 5.436, 3.375]], "O": [[9.664, 0.654, 5.824], [5.72, 7.365, 0.491], [8.39, 1.415, 3.063], [7.553, 5.411, 0.083], [7.026, 4.879, 8.355], [8.164, 8.408, 4.826], [2.938, 4.219, 8.931], [1.636, 1.92, 10.137], [0.523, 1.843, 7.709], [2.575, 8.449, 3.005], [10.382, 10.358, 10.165], [2.402, 9.016, 10.579], [1.439, 6.319, 7.93], [4.114, 7.122, 5.345], [4.454, 6.044, 2.809], [5.728, 9.687, 2.703], [5.011, 6.298, 8.922], [9.778, 5.049, 6.628], [6.038, 8.77, 9.11], [6.652, 0.644, 8.483], [5.644, 1.506, 3.433], [8.481, 2.975, 7.676], [6.841, 0.105, 5.541], [9.134, 2.331, 0.149], [6.609, 2.91, 10.014], [0.826, 9.22, 7.907], [5.025, 4.319, 7.109], [2.658, 0.17, 8.745], [0.714, 9.51, 1.623], [0.343, 3.911, 4.523], [1.587, 3.846, 6.565], [10.22, 4.419, 1.994], [10.405, 9.528, 4.189], [6.949, 4.143, 2.751], [3.591, 0.23, 3.937], [7.451, 7.267, 2.339], [1.921, 6.027, 2.407], [6.758, 7.543, 7.131], [4.415, 2.134, 8.983], [0.324, 1.272, 1.716], [4.895, 1.782, 1.071], [4.782, 4.599, 0.671], [4.892, 10.041, 0.291], [8.847, 9.236, 7.406], [4.601, 10.129, 6.75], [6.947, 5.483, 5.773], [0.42, 7.248, 10.448], [3.483, 8.118, 8.004], [8.958, 6.803, 8.408], [2.927, 6.674, 0.224], [8.542, 9.566, 2.356], [2.681, 0.374, 1.674], [2.026, 4.18, 0.718], [1.657, 6.152, 4.793], [10.523, 7.569, 6.118], [5.986, 2.723, 5.495], [1.815, 9.78, 5.688], [10.502, 4.358, 9.77], [8.308, 8.385, 10.388], [10.526, 7.269, 2.396], [8.323, 3.2, 5.172], [9.261, 6.149, 4.202], [3.043, 3.635, 3.358], [3.261, 2.012, 6.15], [1.227, 1.544, 4.398], [7.307, 0.327, 0.431]], "Ti": [[3.133, 6.943, 3.85], [3.317, 4.724, 1.865], [8.952, 7.817, 3.202], [7.022, 3.865, 6.606], [4.549, 0.362, 2.207], [0.827, 5.653, 6.431], [1.451, 7.798, 1.3], [2.134, 2.971, 4.839], [2.786, 9.634, 7.358], [0.017, 9.444, 6.255]], "Zr": [[2.405, 2.369, 8.115], [1.59, 10.354, 3.469], [7.11, 6.941, 9.328], [6.276, 5.716, 1.682], [1.577, 5.564, 9.757], [5.166, 6.302, 6.799], [0.343, 3.031, 0.716], [4.837, 0.936, 5.35], [9.222, 0.432, 1.073], [9.943, 8.456, 9.151], [8.5, 10.476, 4.412], [6.741, 9.073, 1.121], [10.082, 2.698, 6.337], [6.752, 9.729, 7.378], [5.031, 4.158, 9.247], [8.608, 6.865, 6.266], [8.466, 3.844, 9.552], [4.176, 8.153, 9.922]]}}, "run_times": ["melt and quench on the learned potential PET-MAD-S 1.6 (with VASP's single points, to correct its pressure), 6 runs (98 to 101 atoms): 2,996 to 5,809 s each on 4 vCPUs (AMD EPYC, Intel Xeon).", "r²SCAN+rVV10 relaxation in VASP, 6 runs (98 to 101 atoms): 485 to 1,724 s each on 16 vCPUs (AMD EPYC, Intel Xeon).", "r²SCAN response to a field in VASP, 4 runs (98 to 101 atoms): 1,988 to 2,837 s each on 16 vCPUs (AMD EPYC).", "r²SCAN+rVV10 force constants in VASP, 4 runs (98 to 101 atoms): 619 to 797 s each on 16 vCPUs (AMD EPYC).", "r²SCAN+rVV10 elastic constants in VASP, 5 runs (98 to 101 atoms): 817 to 2,088 s each on 16 vCPUs (AMD EPYC, Intel Xeon).", "HSE06 levels in VASP, 4 runs (98 to 101 atoms): 254 to 432 s each on 16 vCPUs (AMD EPYC, Intel Xeon).", "r²SCAN optical spectrum in VASP, 4 runs (98 to 101 atoms): 514 to 1,317 s each on 16 vCPUs (AMD EPYC).", "r²SCAN+rVV10 elastic constants in VASP, with no result: 1,361 s on 16 vCPUs (AMD EPYC)."]}